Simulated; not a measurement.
{"formula": "YOF", "space_group": "Pnma", "property": "point defect", "of": {"defect": "interstitial H"}, "method": {"name": "HSE06 supercell at one k-point, with the atoms held where r²SCAN left them after a search in PBEsol, and corrected for its size", "program": "VASP 6.6.1, with our DFT code for the band gap and the permittivities, and pydefect 0.10.1 for the correction", "known_error": "Hydrogen's levels were 0.09 eV from measured ones on average in eight semiconductors, though in wide gaps it came out deep where a shallow state is also seen."}, "notes": ["Charges from +1 to −1 were calculated, in a supercell of 96 atoms whose images lie 11.0 Å apart. There, at one mean-value k-point, away from Γ, VASP relaxed eleven defect structures with PBEsol, and then, with r²SCAN, the best at each charge that the defect held. A relaxation stops, often at its first step in the second functional, once it is predicted to gain under 4 meV more in the first or 8 meV in the second, and that gain is counted. One that runs out of steps may have up to 50 meV left. The size correction (after Kumagai and Oba) uses a static permittivity of 8.4 to 13.8 by axis.", "Only its likeliest places were calculated, so a lower one may have been missed. Only the nearest neighbours are listed, so longer bonds may be left out.", "The remaining notes are on the crystal's structure and ground state.", "The gap in r²SCAN is typically 20 to 30% too narrow, by our tests."], "caution": "Some of these results are doubtful; see the notes after them.", "structure": {"cell": {"a": 10.961, "b": 3.697, "c": 4.064}, "sites": [["Y", "4c", 0.1014, 0.25, 0.2467], ["O", "4c", 0.0165, 0.25, 0.7449], ["F", "4c", 0.2736, 0.25, 0.5884]], "relaxed_in": "r²SCAN", "starting_structure": "a calculated one from the Alexandria database"}, "values": {"host_band_gap_eV": 6.66, "stable_charges": [1, -1], "transition_levels": [{"charges": "+1/-1", "above_valence_band_eV": 3.81, "below_conduction_band_eV": 2.84}]}, "ground_state": {"method": "r²SCAN", "program": "our DFT code", "energy_above_hull_meV_per_atom": 19, "magnetic_order": "none"}, "notes_on_the_results": {"notes": ["VASP then ran HSE06 on three of the defect's structures and on the perfect cell, with the atoms held. Those are the states that were stable in r²SCAN or might become so, and the hybrid hasn't tested any other charge. The valence-band top is the perfect cell's highest level, moved by r²SCAN's step from its k-point to the true top, and the gap of 6.7 eV is HSE06's by our DFT code.", "As the Fermi level rises through the gap, the defect's charge goes from +1 to −1. (+1/−1) lies 3.81 eV above the valence-band top and 2.84 eV below the conduction-band bottom. It takes more than one electron at once (negative U), and there the charge 0 lies 1.26 eV higher.", "Counting from the valence-band top, the study from r²SCAN's energies, in the same gap, has (+1/−1) at 3.70 eV.", "At a charge of +1, it has 1 O at 0.99 Å. At a charge of −1, it has 3 Y at 2.28 to 2.37 Å, 4 F at 2.32 to 2.49 Å and 3 O at 2.60 to 2.70 Å.", "HSE06 often makes so wide a gap too narrow, by a few tenths of an eV or, in the widest, by over 2 eV, so levels may lie further from one edge or both than is given, and one just inside the true gap may be missed.", "The remaining notes are on the crystal's structure and ground state.", "The crystal lies 19 meV per atom above another structure of this formula, a measured one (COD 2106385) in space group R-3m."]}, "run_times": {"this_property": ["Our DFT code, r²SCAN single point (12 atoms, 60 k-points): 7 s on 4 vCPUs (AMD EPYC).", "Our DFT code, HSE06 single point (12 atoms, 36 k-points): 25 s on 16 vCPUs (AMD EPYC).", "Our DFT code, r²SCAN single point with band energies (12 atoms, 120 k-points, bands at 4 k-points): 13 s on 4 vCPUs (AMD EPYC).", "Our DFT code, r²SCAN DFPT Γ-point phonons, permittivity and Born charges with their ground state (12 atoms, 60 k-points, further k-points of its own for the field's response): 19 s on 16 vCPUs (AMD EPYC).", "pydefect, finite-size charge corrections, 13 runs: 2 s each on 4 vCPUs, summing to 26 s.", "Its runs, timed or not, include those on the perfect crystal, and the semilocal search for the defect's structures."]}}